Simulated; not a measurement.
{"formula": "SrNH", "space_group": "Pnma", "property": "point defect", "of": {"defect": "Na on Sr's site"}, "method": {"name": "HSE06 supercell at one k-point, with the atoms held where r²SCAN left them after a search in PBEsol, and corrected for its size", "program": "VASP 6.6.1, with our DFT code for the band gap and the permittivities, and pydefect 0.10.1 for the correction"}, "notes": ["Charges from +1 to −1 were calculated, in a supercell of 72 atoms whose images lie 10.2 Å apart. There, at one mean-value k-point, away from Γ, VASP relaxed ten defect structures with PBEsol, and then, with r²SCAN, the best at each charge that the defect held. A relaxation stops, often at its first step in the second functional, once it is predicted to gain under 4 meV more in the first or 8 meV in the second, and that gain is counted. One that runs out of steps may have up to 50 meV left. The size correction (after Kumagai and Oba) uses a static permittivity of 18 to 45 by axis.", "This Na has no valence electron left to give once the defect's charge is −1, so at +1 the further holes are on the host's atoms. Only the nearest neighbours are listed, so longer bonds may be left out.", "The remaining notes are on the crystal's structure and ground state.", "The gap in r²SCAN is typically 20 to 30% too narrow, by our tests."], "caution": "Some of these results are doubtful; see the notes after them.", "structure": {"cell": {"a": 7.535, "b": 3.945, "c": 5.6}, "sites": [["Sr", "4c", 0.1472, 0.25, 0.1918], ["N", "4c", 0.1156, 0.25, 0.7371], ["H", "4c", 0.018, 0.25, 0.6084]], "relaxed_in": "r²SCAN", "starting_structure": "a calculated one from the Materials Project"}, "values": {"host_band_gap_eV": 3.17, "stable_charges": [1, -1], "transition_levels": [{"charges": "+1/-1", "above_valence_band_eV": 0.4, "below_conduction_band_eV": 2.77}]}, "ground_state": {"method": "r²SCAN", "program": "our DFT code", "energy_above_hull_meV_per_atom": 0, "magnetic_order": "none"}, "notes_on_the_results": {"notes": ["VASP then ran HSE06 on four of the defect's structures and on the perfect cell, with the atoms held. Those are the states that were stable in r²SCAN or might become so, and the hybrid hasn't tested any other charge. The valence-band top is the perfect cell's highest level, moved by r²SCAN's step from its k-point to the true top, and the gap of 3.2 eV is HSE06's by our DFT code.", "As the Fermi level rises through the gap, the defect's charge goes from +1 to −1. (+1/−1) lies 0.40 eV above the valence-band top and 2.77 eV below the conduction-band bottom. It takes more than one electron at once (negative U), and there the charge 0 lies 0.39 eV higher by a hydrogen-like estimate.", "Counting from the valence-band top, the study from r²SCAN's energies, in the same gap, has (+1/−1) at 0.33 eV.", "At a charge of −1, it has 7 H at 2.44 to 3.32 Å, 3 N at 2.45 to 2.54 Å and 2 Sr at 3.39 Å, where Sr had 4 H at 2.53 to 3.41 Å and 6 N at 2.56 to 3.06 Å (of which 3 N are now 3.33 to 3.51 Å away), and lies 0.5 Å off the site. At a charge of +1, it has 4 H at 2.22 to 2.57 Å and 3 N at 2.29 to 2.49 Å, where Sr had 3 H at 2.53 to 2.59 Å and 6 N at 2.56 to 3.06 Å (of which 3 N are now 3.40 to 3.51 Å away), and lies 0.5 Å off the site, and one N atom has moved 3.3 Å off its site, and two N have formed a bond of 1.25 Å.", "At a charge of +1, HSE06 leaves a force of 1.2 eV/Å, net of any in the perfect cell, on an atom, so that state might gain up to some tenths of an eV by relaxing.", "HSE06 often makes so wide a gap too narrow, by a few tenths of an eV or, in the widest, by over 2 eV, so levels may lie further from one edge or both than is given, and one just inside the true gap may be missed.", "The remaining notes are on the crystal's structure and ground state.", "Learned potentials relaxed some other structures of this formula and put them higher, and DFT didn't calculate them, so one may still be lower."], "on_the_method": {"known_error": "Only two deep acceptors' levels were checked, which were 0.06 and 0.13 eV deeper than measured."}}, "run_times": {"this_property": ["Our DFT code, r²SCAN single point (12 atoms, 48 k-points): 6 s on 4 vCPUs (Intel Xeon).", "Our DFT code, HSE06 single point with band energies (12 atoms, 64 k-points, bands at 1 k-point): 32 s on 16 vCPUs (AMD EPYC).", "Our DFT code, r²SCAN single point with band energies (12 atoms, 108 k-points, bands at 4 k-points): 8 s on 4 vCPUs (Intel Xeon).", "Our DFT code, r²SCAN DFPT Γ-point phonons, permittivity and Born charges with their ground state (12 atoms, 96 k-points, further k-points of its own for the field's response): 24 s on 16 vCPUs (AMD EPYC).", "pydefect, finite-size charge corrections, 21 runs: 2 to 6 s each on 4 vCPUs, summing to 72 s.", "Its runs, timed or not, include those on the perfect crystal, and the semilocal search for the defect's structures."]}}